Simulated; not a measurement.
{"subject": "a clean grain boundary", "material": "Rh (fcc)", "boundary": "Σ13 (111) twist boundary", "method": "Plane-wave PAW DFT in our DFT code, at 0 K, without vibrations or spin–orbit coupling. The cell is a periodic bicrystal of 169 atoms, with two equivalent boundaries about 14 Å apart. r²SCAN relaxed its atoms (to 0.01 eV/Å, from a shaken start in place of the program's test for saddles) and its third vector, with the other two held at r²SCAN's bulk lattice. The boundary's energy is the bicrystal's excess over the perfect crystal, on the same k-points in the plane. The work of separation is the energy to part one boundary into two faces in the same repeat, so it has no plastic work and no larger reconstruction. The faces are as the cut leaves them, and may keep part of the boundary. r²SCAN relaxed the faces on a coarser mesh, and their energy is on the bicrystal's. The values in PBEsol and RPBE are single points on r²SCAN's structures, scaled evenly to each method's own bulk volume. The bicrystal's mesh has 50 k-points, a Gaussian smearing of 0.15 eV is extrapolated to none, and the smooth cutoff's middle is 450 eV in r²SCAN, 450 eV in PBEsol and 450 eV in RPBE. The search for lower electronic states was on for these energies.", "search": "Potentials only proposed the structures. 2,138 trials, many with annealing, varied the grains' slide and the boundary's number of atoms, in one coincidence cell alone. Most ran on the learned potential NEP89, and the learned potential PET-MAD ranked the best. The first two searches, which were independent, ended on the same energy. r²SCAN relaxed 4 candidates, and this is the lowest that ended soundly, or the simplest within 0.003 J/m² plus 0.7% of it. The cut is the weakest that the potential found among 114 flat and wavy ones.", "lab_check": "This sort missed its lab check, of clean boundaries in metals. The median of three of our higher-energy boundaries stood for a polycrystal. The energies were measured hot, and ours are at 0 K. Works of separation are unchecked.", "our_tests": "These are of samples from all our crystals. Of 62 boundaries searched again, about three times as long and from other seeds, 4 fell by 3 to 5% in energy and no other by over 1%. In 30, grains 1.7 times as thick changed the energy by 1.3% on average (at most 6.5%), and the excess volume by 0.03 Å (10% of its mean). Relaxing 13 again, with no symmetry and the program's own tolerances and test for saddles, left 12 within 0.5%, while one grain of the other transformed. On six, VASP's r²SCAN was within 3% of our DFT code's in the work of separation, and in the energy within 4%, or 0.003 J/m² for a twin of 0.02.", "doubts": ["Some of these results are doubtful; see the notes after them."], "geometry": {"disorientation_deg": 27.8, "lower_grain's_directions": {"x": "[4-3-1]", "y": "[25-7]"}, "r²SCAN_lattice_constants_A": [3.801, 3.801, 3.801], "in_series": ["twist on (111), at 27.8° (the twist angle)"]}, "boundary_energy_J_m2": {"r²SCAN": 0.673, "PBEsol": 0.728, "RPBE": 0.6}, "work_of_separation_J_m2": {"r²SCAN": 3.86, "PBEsol": 4.18, "RPBE": 3.06}, "agreement": "The methods agree on the sign of the boundary's energy, and span 19% of r²SCAN's value. The methods agree on the sign of the work of separation, and span 29% of r²SCAN's value.", "r²SCAN_plain_faces": {"about": "r²SCAN relaxed the perfect crystal's slab, 14 Å thick or more and in its smallest repeat, at the flat cut on this plane that the potential found weakest. Where the grains' planes differ, it's the mean of their two slabs. The work to those faces is the work of that cleaving less the boundary's energy.", "work_of_cleaving_the_perfect_crystal_J_m2": 4.51, "work_of_separation_to_those_faces_J_m2": 3.83}, "r²SCAN_form": {"about": "A bond joins atoms within 3.24 Å. An atom is disturbed if its nearest shells, of twelve or more atoms, lie, as a root mean square, over a tenth of the shortest bond from their places in either grain. A hole's radius is the distance from its middle to the nearest nucleus. Counts are for one boundary.", "excess_volume_A3_per_A2": 0.11, "repeat_in_coincidence_cells": 1, "repeat's_area_A2": 81.3, "the_boundary's_plane_is": "no mirror or glide plane", "disturbed_atoms_per_nm2": 32.0, "net_bonds_missing_per_nm2": 11.1, "bonds_cut_in_separation_per_nm2": 36.9, "shortest_distances_A": {"bicrystal": {"Rh–Rh": 2.47}, "bulk": {"Rh–Rh": 2.69}}, "roomiest_hole's_radius_A": {"bicrystal": 1.96, "bulk": 1.9}}, "r²SCAN_sites": {"about": "The 5 most disturbed of the boundary's unlike sites, and then the bulk's.", "columns": ["element", "height_over_the_boundary_A", "in_each_repeat", "bonds", "shortest_bond_A", "mean_bond_A", "voronoi_volume_A3", "bader_charge_e"], "rows": [["Rh", 1.18, 6, 12, 2.54, 2.73, 14.2, -0.01], ["Rh", 1.22, 6, 10, 2.47, 2.65, 14.2, 0.01], ["Rh", 1.19, 6, 11, 2.59, 2.67, 13.9, -0.01], ["Rh", 1.06, 2, 12, 2.69, 2.72, 14.2, -0.04], ["Rh", 1.11, 6, 12, 2.59, 2.72, 14.1, -0.02], ["Rh", "bulk", null, 12, 2.69, 2.69, 13.7, 0.0]]}, "r²SCAN_other_forms": [{"repeat_in_coincidence_cells": 1, "boundary_energy_J_m2": 0.801, "excess_volume_A3_per_A2": 0.11}], "r²SCAN_structure": {"about": "The relaxed bicrystal, in Cartesian Å. One boundary lies at z = 14.37, and the other at about -1.", "cell": [[9.69, 0.0, 0.0], [4.845, 8.392, 0.0], [-2.637, -1.955, 28.745]], "atoms": ["Rh 6.50 6.76 0.01", "Rh 11.03 8.06 0.02", "Rh 2.79 2.94 0.02", "Rh 13.57 7.45 0.08", "Rh 11.73 5.44 0.08", "Rh 4.70 4.85 0.08", "Rh 8.02 1.64 0.09", "Rh 7.29 4.18 0.09", "Rh 9.85 3.54 0.09", "Rh 5.40 2.26 0.12", "Rh 0.93 0.97 0.12", "Rh 9.13 6.13 0.12", "Rh 9.51 7.65 2.23", "Rh 3.90 1.82 2.24", "Rh 2.06 -0.12 2.24", "Rh 12.10 6.98 2.24", "Rh 6.52 1.18 2.25", "Rh 5.03 6.36 2.25", "Rh 3.18 4.41 2.25", "Rh 7.64 5.71 2.25", "Rh 11.00 2.47 2.25", "Rh 9.13 0.54 2.26", "Rh 5.78 3.76 2.26", "Rh 10.25 5.06 2.26", "Rh 8.39 3.12 2.29", "Rh 7.64 0.10 4.44", "Rh 10.62 6.56 4.44", "Rh 8.01 7.21 4.44", "Rh 5.03 0.75 4.44", "Rh 6.15 5.27 4.44", "Rh 5.41 7.86 4.44", "Rh 4.28 3.33 4.44", "Rh 11.37 3.98 4.44", "Rh 2.42 1.40 4.44", "Rh 3.54 5.92 4.44", "Rh 6.89 2.68 4.45", "Rh 8.76 4.63 4.45", "Rh 9.51 2.04 4.46", "Rh 13.61 7.42 6.63", "Rh 4.66 4.84 6.63", "Rh 6.15 -0.32 6.64", "Rh 11.74 5.49 6.64", "Rh 6.52 6.78 6.64", "Rh 9.13 6.13 6.64", "Rh 7.27 4.20 6.64", "Rh 5.40 2.26 6.64", "Rh 2.79 2.90 6.64", "Rh 8.01 1.61 6.64", "Rh 3.54 0.32 6.64", "Rh 9.88 3.55 6.64", "Rh 0.93 0.97 6.64", "Rh 5.03 6.35 8.82", "Rh 5.78 3.76 8.82", "Rh 7.65 5.71 8.83", "Rh 1.30 2.47 8.83", "Rh 12.11 7.00 8.83", "Rh 3.16 4.41 8.83", "Rh 10.25 5.06 8.84", "Rh 8.39 3.12 8.84", "Rh 9.13 0.54 8.84", "Rh 2.05 -0.10 8.84", "Rh 3.91 1.83 8.84", "Rh 6.52 1.18 8.84", "Rh 9.51 7.64 8.84", "Rh 6.15 5.27 10.99", "Rh 4.29 3.33 11.02", "Rh 8.76 4.63 11.02", "Rh 0.56 -0.54 11.02", "Rh 3.54 5.92 11.03", "Rh 6.90 2.69 11.03", "Rh 11.35 3.98 11.03", "Rh 8.02 7.21 11.03", "Rh 9.51 2.03 11.03", "Rh 2.43 1.41 11.03", "Rh 10.64 6.57 11.04", "Rh 7.63 0.12 11.04", "Rh 5.03 0.74 11.04", "Rh 5.40 2.26 13.16", "Rh 3.91 7.42 13.16", "Rh 9.13 6.13 13.16", "Rh 7.25 4.21 13.18", "Rh 4.68 4.85 13.18", "Rh 6.52 6.75 13.19", "Rh 9.83 3.54 13.19", "Rh 2.81 2.95 13.20", "Rh 0.96 0.94 13.20", "Rh 11.74 5.46 13.26", "Rh 3.51 0.34 13.26", "Rh 8.04 1.63 13.26", "Rh 6.15 -0.32 13.31", "Rh 6.14 5.26 15.44", "Rh 3.50 4.60 15.48", "Rh 8.02 3.31 15.49", "Rh 2.04 -0.51 15.49", "Rh 2.79 1.99 15.55", "Rh 0.13 1.40 15.55", "Rh 10.64 4.00 15.56", "Rh 7.23 0.73 15.56", "Rh 4.67 0.09 15.56", "Rh 11.35 6.58 15.56", "Rh 5.39 2.68 15.59", "Rh 8.74 5.91 15.59", "Rh 4.27 7.20 15.59", "Rh 5.01 4.20 17.70", "Rh 5.78 6.76 17.70", "Rh 7.62 4.82 17.71", "Rh 6.88 2.25 17.72", "Rh 3.52 -0.98 17.72", "Rh 1.65 0.96 17.72", "Rh 2.42 3.53 17.72", "Rh 3.15 6.12 17.72", "Rh 9.49 2.91 17.72", "Rh 4.27 1.60 17.73", "Rh 8.74 0.31 17.73", "Rh 10.23 5.48 17.73", "Rh 6.14 -0.33 17.76", "Rh 4.64 5.69 19.91", "Rh 0.55 -0.12 19.91", "Rh 3.15 0.53 19.91", "Rh 6.51 3.76 19.91", "Rh 7.25 6.33 19.91", "Rh 8.37 1.82 19.91", "Rh 3.90 3.11 19.91", "Rh 2.03 5.05 19.91", "Rh 9.11 4.40 19.91", "Rh 1.29 2.47 19.92", "Rh 7.63 -0.77 19.92", "Rh 5.76 1.18 19.92", "Rh 9.85 6.98 19.92", "Rh 2.04 -0.55 22.10", "Rh -0.58 -1.19 22.10", "Rh 6.13 5.26 22.10", "Rh 10.60 3.97 22.10", "Rh 0.17 1.39 22.11", "Rh 2.78 2.04 22.11", "Rh 7.99 3.32 22.11", "Rh 3.53 4.62 22.11", "Rh 4.65 0.10 22.11", "Rh 11.35 6.55 22.11", "Rh 8.75 5.91 22.11", "Rh 7.25 0.74 22.11", "Rh 5.39 2.68 22.11", "Rh 0.92 -1.62 24.26", "Rh 1.67 0.96 24.29", "Rh 3.16 6.13 24.29", "Rh 7.62 4.83 24.30", "Rh 9.48 2.91 24.30", "Rh -0.95 0.32 24.30", "Rh 2.40 3.53 24.30", "Rh 10.25 5.48 24.31", "Rh 5.02 4.18 24.31", "Rh 3.53 -0.98 24.31", "Rh 4.28 1.62 24.32", "Rh 6.12 -0.33 24.32", "Rh 6.88 2.24 24.32", "Rh 7.63 -0.76 26.43", "Rh 3.15 0.53 26.43", "Rh 6.51 3.76 26.43", "Rh 7.23 6.35 26.46", "Rh 0.55 -0.14 26.46", "Rh 4.66 5.71 26.46", "Rh 1.26 2.43 26.47", "Rh 2.08 5.04 26.47", "Rh 9.11 4.44 26.47", "Rh 5.01 -1.44 26.54", "Rh 3.87 3.13 26.54", "Rh 8.40 1.83 26.54", "Rh 5.76 1.17 26.59", "Rh 0.90 -1.63 28.71"]}, "notes_on_the_results": {"doubts": ["With all its atoms free, the cleaved cell's thin grains or its second boundary changed, and r²SCAN's work of separation was 3.86 J/m². So the half of it around that boundary was held, which can leave the work a few per cent high.", "In r²SCAN the cleaved cell is spin-polarised."]}, "run_times": ["search for the boundary's low forms, on the learned potential NEP89 (in LAMMPS) and the learned potential PET-MAD, 2 runs: 524 to 529 s each on 16 vCPUs (AMD EPYC).", "r²SCAN relaxation of the bulk, in our DFT code (1 atoms): 15 s on 16 vCPUs (AMD EPYC).", "r²SCAN relaxation of one form of the boundary, with single points of it and of the perfect crystal, in our DFT code, 4 runs (156 to 169 atoms): 452 to 885 s each on 32 vCPUs (AMD EPYC, Intel Xeon).", "r²SCAN single points of the bicrystal and the perfect crystal, in our DFT code, in which at least one calculation stopped for want of memory: 3,576 s on 32 vCPUs (Intel Xeon).", "r²SCAN single points of the bicrystal and the perfect crystal, in our DFT code, 2 runs (156 to 169 atoms): 145 to 165 s each on one H100.", "search for the weakest cut, on the learned potential PET-MAD, 2 runs (169 atoms): 116 to 260 s each on 16 vCPUs (AMD EPYC).", "r²SCAN relaxation and single point of the cleaved cell, in our DFT code, in which at least one calculation stopped for want of memory (169 atoms): 1,657 s on 32 vCPUs (AMD EPYC).", "r²SCAN relaxation and single point of the cleaved cell, in our DFT code, 2 runs (169 atoms): 413 to 618 s each on one H100.", "PBEsol relaxation of the bulk, in our DFT code (1 atoms): 12 s on 16 vCPUs (AMD EPYC).", "PBEsol single points of the bicrystal and the perfect crystal, in our DFT code (169 atoms): 99 s on one H100.", "PBEsol single point of the cleaved cell, in our DFT code (169 atoms): 52 s on one H100.", "RPBE relaxation of the bulk, in our DFT code (1 atoms): 13 s on 16 vCPUs (AMD EPYC).", "RPBE single points of the bicrystal and the perfect crystal, in our DFT code (169 atoms): 69 s on one H100.", "RPBE single point of the cleaved cell, in our DFT code (169 atoms): 36 s on one H100.", "search for the perfect crystal's weakest flat cut, on the learned potential PET-MAD (7 atoms): 22 s on 8 vCPUs (AMD EPYC).", "r²SCAN relaxation and single point of the cleaved cell, in our DFT code (7 atoms): 275 s on 8 vCPUs (Intel Xeon)."]}